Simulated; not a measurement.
{"formula": "Rb2K3PuO6", "space_group": "C2/m", "property": "Bader charges", "method": {"name": "r²SCAN+U (U = 1 eV on Pu), with Bader's analysis of the density", "program": "our DFT code", "known_error": "In our tests on over 100 crystals, our DFT code's and VASP's mean charges of an element differed by 0.01 e in the median, and by about 0.3 e at most, in perchlorates, where our DFT code's match a calculation with all the electrons."}, "notes": ["A Bader charge is not an oxidation state: in a salt it's usually smaller, and in an alloy it also counts how the atoms share the space.", "Our own script averages the atoms' charges, and gives any maximum of the density on a bond between two like atoms of a non-metal or metalloid to those atoms.", "The values leave out spin–orbit coupling.", "The remaining notes are on the crystal's structure and ground state.", "With spin–orbit coupling a gap in r²SCAN+U is usually too narrow, so it needn't be nearer the real one than the gap without.", "r²SCAN+U can choose the wrong magnetic order, or give one to a crystal that really has none."], "caution": "The crystal's structure or ground state is in some doubt; see the notes after the results.", "values": {"mean_charges_e": {"Rb": 0.83, "K": 0.84, "Pu": 2.69, "O": -1.14}, "mean_basin_volumes_Å3": {"Rb": 25.3, "K": 21.1, "Pu": 13.3, "O": 17.1}}, "structure": {"cell": {"a": 6.743, "b": 11.562, "c": 6.342, "beta": 111.77}, "sites": [["Rb", "4g", 0, 0.1668, 0], ["K", "2c", 0, 0, 0.5], ["K", "4h", 0, 0.3376, 0.5], ["Pu", "2b", 0, 0.5, 0], ["O", "4i", 0.322, 0, 0.1924], ["O", "8j", 0.1902, 0.3764, 0.2049]], "relaxed_in": "r²SCAN+U (U = 1 eV on Pu)", "starting_structure": "a calculated one from the Alexandria database"}, "ground_state": {"method": "r²SCAN+U", "program": "our DFT code", "energy_above_hull_meV_per_atom": 11, "magnetic_order": "ferromagnetic", "kind_of_order_is_decided_in_this_method": false}, "notes_on_the_results": {"notes": ["The remaining notes are on the crystal's structure and ground state.", "The ground state's moments on plutonium are the spins alone, without the orbital moments that spin–orbit coupling brings. The real moments on plutonium, and their order, may be quite different, or they may vanish.", "The magnetic order is undecided, since the lowest states are too close to rank with confidence."]}, "run_times": {"this_property": ["Our DFT code, r²SCAN+U single point with Bader charges (12 atoms, 180 k-points, spin-polarised): 49 s on 16 vCPUs (Intel Xeon)."]}}